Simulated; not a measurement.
{"formula": "Ca3Ga3SbSi2O14", "space_group": "P321", "property": "surface energy and band edges", "of": {"face": "(0 1 -1 1)", "terminations": ["O, with CaO at 0.24 Å beneath it as cut", "O, with Ga at 0.30 Å beneath it as cut"]}, "method": {"name": "r²SCAN on a slab", "program": "dft"}, "notes": ["The cut breaks 8.6 Ca–O (2.37 to 2.88 Å), 4.3 Ga–O (1.83 to 1.86 Å), 1.4 Sb–O (1.98 Å) and 1.4 Si–O (1.60 Å) bonds per nm², for the two new faces together.", "The slab's two sides differ, so its energy and stress are their means, and any pair of numbers is in the order of the terminations.", "The slab is bare and stoichiometric. A learned potential (PET-OMat) chose its cut and starting positions, from which r²SCAN relaxed it, with its middle held.", "The values leave out spin–orbit coupling.", "The remaining notes are on the crystal's structure and ground state.", "The gap in r²SCAN is typically 20 to 30% too narrow, by our tests."], "caution": "Some of these results are doubtful; see the notes after them.", "structure": {"cell": {"a": 8.099, "c": 4.994}, "sites": [["Ca", "3e", 0.4265, 0, 0], ["Ga", "3f", 0.7467, 0, 0.5], ["Sb", "1a", 0, 0, 0], ["Si", "2d", "1/3", "2/3", 0.4512], ["O", "2d", "1/3", "2/3", 0.7712], ["O", "6g", 0.0857, 0.2256, 0.7661], ["O", "6g", 0.156, 0.68, 0.3128]], "relaxed_in": "r²SCAN", "starting_structure": "a calculated one from the Materials Cloud three-dimensional crystals database, as copied in the data set Massive Atomic Diversity", "slab": {"atoms": 69, "thickness_A": 12.2, "surface_cell": {"a": 8.1, "b": 9.51, "gamma": 115.2}}}, "values": {"mean_surface_energy_J_per_m2": null, "ionisation_energy_eV": null, "electron_affinity_eV": null}, "ground_state": {"method": "r²SCAN", "program": "dft", "energy_above_hull_meV_per_atom": 0, "magnetic_order": "none"}, "notes_on_the_results": {"notes": ["More than 3.5 Å below the face, neighbouring atoms move 0.5 Å against each other as the slab relaxes, so it may no longer be a piece of this crystal. So its figures are unreliable, and none is given as a value."], "on_the_method": {"known_error": "None applies, since it gives no value."}}, "run_times": {"this_property": ["The learned potential PET-OMat, first guess at the structure, which DFT may not use (23 atoms): 9 s on 4 vCPUs (Intel Xeon).", "The learned potential PET-OMat, screening and relaxations of candidate slabs, 5 runs (at most 128 atoms): from 94 s (1 face) to 7.8 min (12 faces) on 16 vCPUs, summing to 16 min.", "r²SCAN relaxation in a fixed cell, 6 runs (cell with vacuum): from 38 s (46 atoms, 8 k-points, 7 steps) to 7.0 min (115 atoms, 24 k-points, 7 steps) on 16 vCPUs, summing to 14 min.", "r²SCAN single point, 22 runs: from 31 s (46 atoms, 15 k-points, cell with vacuum) to 8.5 min (138 atoms, 36 k-points, cell with vacuum) on 16 vCPUs (AMD EPYC), summing to 76 min.", "r²SCAN single point, 7 runs: from 21 s (23 atoms, 60 k-points) to 76 s (23 atoms, 108 k-points) on 4 vCPUs (AMD EPYC), summing to 5.1 min.", "r²SCAN single point with band energies, 2 runs (bands at 22 k-points, cell with vacuum): 1.7 min (69 atoms, 15 k-points) and 12 min (115 atoms, 44 k-points) on 16 vCPUs (AMD EPYC).", "r²SCAN single point with band energies, 2 runs (23 atoms, 36 k-points, bands at 1 k-point): 17 to 19 s each on 4 vCPUs (AMD EPYC).", "HSE06 single point with band energies (23 atoms, 36 k-points, bands at 2 k-points): 45 s on 16 vCPUs (AMD EPYC).", "HSE06 single point (46 atoms, 6 k-points, cell with vacuum): 10 min on 16 vCPUs (AMD EPYC).", "HSE06 single point (69 atoms, 10 k-points, cell with vacuum): 5.9 min on 16 vCPUs (AMD EPYC).", "Together these used 37 vCPU-hours.", "These runs were for 7 cuts of its faces together."]}}